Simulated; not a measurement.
{"formula": "TiIBr", "space_group": "Pmn2_1", "property": "magnetic ground state among collinear orders", "method": {"name": "r²SCAN+U+rVV10 (U = 1.4 eV on Ti)", "program": "dft", "known_error": "On oxides and halides with a U in our tests, it told rightly whether a magnet has a net moment or is an antiferromagnet in 158 of 184, missed measured ordered moments by 0.3 μB on average, and gave an order to 10 of 11 that really have none. Its competing phases and elements may have used any of our builds. Put on one zero, their energies agreed within 0.13 meV per atom in nine of ten, but about one magnetic run in fifty ended in another state."}, "notes": ["The moments are spins alone, and a site's is that within a sphere whose radius is about 0.4 of its atom's shortest bond.", "A label such as Ti1 counts that element's sites, in the structure's order.", "The values with spin–orbit coupling rest on a further run, with no atom moved and the spins started along c. All the others leave it out.", "In our tests on five chlorides and bromides, the gap in r²SCAN with a U was up to 1.5 eV too narrow."], "caution": "Some of these results are doubtful; see the notes after them.", "values": {"magnetic_order": "antiferromagnetic", "kind_of_order_is_decided_in_this_method": true, "net_moment_μB_per_formula_unit": 0.0, "site_moments_μB": {"Ti1": [1.62, -1.62], "Ti2": [1.62, -1.62]}, "with_spin_orbit": {"sizes_of_spin_moments_μB": {"Ti": 1.62}}, "without_it_on_the_same_k_points": {"sizes_of_spin_moments_μB": {"Ti": 1.62}}, "list_of_orders_from_another_structure_or_filling": [{"order": "spins opposed in half of the Ti1–Ti2 pairs at 3.96 Å, half at 4.11 Å and all at 7.13 Å", "energy_meV_per_magnetic_atom": -13.5}, {"order": "spins opposed in half of the Ti1–Ti2 pairs at 3.96 Å, half at 4.11 Å and none at 7.13 Å", "energy_meV_per_magnetic_atom": -13.5}, {"order": "spins opposed in all of the Ti1–Ti2 pairs at 3.96 Å and none at 4.11 Å", "energy_meV_per_magnetic_atom": -9.2}, {"order": "spins opposed in none of the Ti1–Ti2 pairs at 3.96 Å and all at 4.11 Å", "energy_meV_per_magnetic_atom": -7.2}, {"order": "parallel spins", "energy_meV_per_magnetic_atom": 0}, {"order": "the ground state's order (spins opposed in all of the Ti1–Ti2 pairs at 3.96 Å and all at 4.11 Å)", "energy_meV_per_magnetic_atom": 52}]}, "structure": {"cell": {"a": 4.069, "b": 6.954, "c": 13.209}, "sites": [["Ti", "2a", 0, -0.0593, -0.0024], ["Ti", "2a", 0, 0.5467, 0.5], ["I", "2a", 0, 0.2835, 0.8689], ["I", "2a", 0, 0.8885, 0.6285], ["Br", "2a", 0, 0.2182, 0.3879], ["Br", "2a", 0, 0.6112, 0.1097]], "relaxed_in": "r²SCAN+U+rVV10 (U = 1.4 eV on Ti)", "starting_structure": "a calculated one from the Open Quantum Materials Database"}, "ground_state": {"method": "r²SCAN+U+rVV10", "program": "dft", "energy_above_hull_meV_per_atom": 7}, "notes_on_the_results": {"notes": ["By their coarse meshes of k-points, the list's energies can be several meV off.", "The runs in the list of orders had another structure, spin state or filling of the orbitals than the ground state, so their energies don't measure the coupling of its spins.", "The crystal's relaxation moved far from the starting structure.", "Spins are opposed in all of the Ti1–Ti2 pairs at 3.95 Å and in none of the Ti1–Ti1 pairs at 4.07 Å. The spins form alternating (100) layers, 2.0 Å apart.", "This is the lowest state found from 21 collinear starts. The list's distances and energies, per Ti, are from rougher runs with fewer k-points, on one structure close to the final one. With the two compared states relaxed and with the full k-points, this state lies 14.5 meV per Ti below parallel spins. The order that is lowest in the list ends 2.1 meV per Ti above this one. The list leaves out further states, from +0.2 up.", "Parallel spins gain 276 meV per Ti in another structure, to which an opposed order led, and the comparison allows for that.", "The electrons with a U may settle in several states, and this is the lowest that a search found in this cell."]}}